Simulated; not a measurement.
{"formula": "Li4GeS4", "space_group": "Pnma", "property": "an insulator's quasiparticle gap, with spin–orbit coupling", "method": {"name": "G₀W₀ with spin–orbit coupling, starting from the crystal as relaxed in r²SCAN", "program": "dft", "run_in": "G₀W₀ with spin–orbit coupling", "as_run": ["G₀W₀ from r²SCAN, by the DFT code, on the structure that r²SCAN relaxed in the DFT code, with the screening's full dependence on frequency and without phonons. Each band edge is then moved as spin–orbit coupling moves it in r²SCAN."], "by_quantity": ["band gap, least direct gap: G₀W₀ from r²SCAN, plus r²SCAN's shift by spin–orbit coupling"], "in_general": "One step of many-body perturbation theory corrects the band edges, usually r²SCAN's. With elements beyond Ni, each then moves as spin–orbit coupling moves it in r²SCAN. Excitons and phonons are left out. On 23 heavy-atom crystals it missed measured gaps by 0.2 eV on average and 0.9 at worst, mostly too wide. Beyond those, CsF's was 0.8 too narrow. Copper's filled d levels make gaps about 1 eV too narrow, probably partly because our basis is incomplete. The DFT code calculates the quasiparticle levels, and r²SCAN's with and without the coupling. Our own scripts extrapolate the first in plane waves and k-points, interpolate them onto the crystal's denser bands, and add the coupling's effect.", "caveats": ["No parameter was fitted to measurement, but r²SCAN is G₀W₀'s usual start here because it came nearest to measured gaps in tests, which may have included this crystal."]}, "notes": ["G₀W₀ from r²SCAN, by the DFT code, on the structure that r²SCAN relaxed in the DFT code, with the screening's full dependence on frequency and without phonons. Each band edge is then moved as spin–orbit coupling moves it in r²SCAN."], "caution": "Some of these results are doubtful; see the notes after them.", "structure": {"cell": {"a": 14.056, "b": 7.744, "c": 6.172}, "sites": [["Li", "4a", 0, 0, 0], ["Li", "4c", 0.0874, 0.25, 0.3724], ["Li", "8d", 0.1778, 0.5012, 0.8135], ["Ge", "4c", 0.4112, 0.25, 0.851], ["S", "4c", 0.0621, 0.25, 0.7684], ["S", "4c", 0.414, 0.25, 0.2091], ["S", "8d", 0.1563, 0.5141, 0.2186]], "relaxed_in": "r²SCAN", "starting_structure": "a measured one from the Crystallography Open Database"}, "values": {"band_gap_by_G₀W₀_plus_r²SCAN's_shift_by_spin–orbit_coupling_in_eV": 4.55, "least_direct_gap_by_G₀W₀_plus_r²SCAN's_shift_by_spin–orbit_coupling_in_eV": 4.62, "excess_of_the_least_direct_gap_over_the_band_gap_by_G₀W₀_plus_r²SCAN's_shift_by_spin–orbit_coupling_in_eV": 0.07}, "notes_on_the_results": {"notes": ["Band gap in G₀W₀, with spin–orbit coupling: 4.55 eV, indirect, from Γ to a point near k = (0, 0, 0.33). The least direct gap is 4.62 eV, at Γ. Here k is in the reciprocal axes of the conventional cell. Without the coupling the band gap is 4.56 eV. The steps and the error that follow are of that gap.", "In r²SCAN, G₀W₀'s two edge states lie 2.97 eV apart. With bare exact exchange in place of r²SCAN's exchange and correlation they would lie 9.8 eV apart, so screening takes back 5.2 eV. The quasiparticles' weights Z are 0.78 at the top and 0.81 at the bottom.", "Convergence: 8 k-points, with the screening and the empty bands cut off at 100 eV, give an unconverged 4.50 eV. Extrapolating the mesh, from 4 and 8 points, changes that by 0.00 eV. Extrapolating the basis, by runs with harder PAW files and cutoffs of up to 260 eV on a coarser mesh, and by a remainder that is fitted to higher cutoffs in small cells, changes it by +0.06 eV. An edge lies between the mesh's points, where the correction is interpolated. The numerical error is about ±0.06 eV, mostly from the basis."], "on_the_method": {"caveats": ["An edge lies between the mesh's points, where the correction is interpolated. The numerical error is about ±0.06 eV, mostly from the basis."], "uncertainty_of_the_calculation": {"band gap": "0.06 eV"}}}, "run_times": {"this_calculation": ["G₀W₀@r²SCAN quasiparticle energies with their ground state, 3 runs (36 atoms): from 23 s (4 k-points, 1,625 bands, 100 eV screening cutoff) to 2.2 min (2 k-points, 3,333 bands, 165 eV screening cutoff) on 16 vCPUs (AMD EPYC), summing to 3.3 min.", "G₀W₀@r²SCAN quasiparticle energies with their ground state, 2 runs (36 atoms, 2 k-points): 46 s (1,625 bands, 100 eV screening cutoff) and 2.0 min (1,741 bands, 105 eV screening cutoff) on 4 vCPUs (AMD EPYC).", "G₀W₀@r²SCAN quasiparticle energies with their ground state (36 atoms, 2 k-points, 6,495 bands, 260 eV screening cutoff): 5.8 min on 60 vCPUs (AMD EPYC).", "r²SCAN single point with band energies, 2 runs (36 atoms, 18 k-points): 12 s (bands at 2 k-points) and 12 s (bands at 1 k-point) on 4 vCPUs (AMD EPYC).", "r²SCAN+SOC single point with band energies (36 atoms, 18 k-points, with a search for the band edges over many further k-points): 31 s on 16 vCPUs (AMD EPYC).", "Together these used 7.1 vCPU-hours."]}}